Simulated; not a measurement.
{"formula": "Ca2Sc2Sb2O", "space_group": "I4/mmm", "property": "magnetic moments under pressure", "method": {"name": "r²SCAN, from cells of slightly less and more volume with the shape and atoms relaxed, at 0 K", "program": "dft", "known_error": "In our tests of r²SCAN on three strongly magnetic metals, the net moment's fall with pressure was within 12% of the measured one in two of them, but three times too small in YFe₂, and in 29 crystals whose d ln m/d ln V was 1 or more, another meta-GGA found no magnetic order in half, and typically differed by a factor of two in the rest."}, "notes": ["The values leave out spin–orbit coupling."], "caution": "The crystal's structure or ground state is in some doubt; see the notes after the results.", "structure": {"cell": {"a": 4.397, "c": 16.46}, "sites": [["Ca", "4e", 0, 0, 0.169], ["Sc", "4c", 0, 0.5, 0], ["Sb", "4e", 0, 0, 0.3689], ["O", "2a", 0, 0, 0]], "relaxed_in": "r²SCAN", "starting_structure": "a calculated one from the Alexandria database"}, "values": {"log_moment_slope_with_log_volume": 1.45, "hydrostatic_bulk_modulus_GPa": 65.9}, "ground_state": {"method": "r²SCAN", "program": "dft", "energy_above_hull_meV_per_atom": 25, "magnetic_order": "antiferromagnetic"}, "notes_on_the_results": {"notes": ["With 2% less and more volume (steps of 0.02 in ln V), and the shape and atoms relaxed, in the same magnetic order, the pressure changes by +1.38 and −1.25 GPa, which is a bulk modulus of 65.9 GPa. Each 1% of volume changes a by 0.26% and c by 0.49%.", "The integral of the spin density's size, which is 0.10 μB per atom, changes by −2.94% when squeezed and by +2.86% when stretched, so d ln m/d ln V is 1.45.", "The remaining notes are on the crystal's structure and ground state.", "Only some starts reach its moments, and DFT often gives such a metal moments that the real one lacks, so this one's may not be real.", "In its magnetic order, a distortion strains the crystal by up to 0.3%, which is averaged out in the structure that is given."]}, "run_times": {"this_property": ["r²SCAN relaxation in a fixed cell, 7 runs (14 atoms, 288 k-points, spin-polarised): from 39 s (1 step) to 2.0 min (4 steps) on 16 vCPUs (AMD EPYC), summing to 9.0 min."]}}